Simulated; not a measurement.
{"formula": "Ca2Hf7O16", "space_group": "R-3", "property": "quasiparticle band gap", "method": {"name": "G₀W₀ from r²SCAN, without phonons or spin–orbit coupling, but for the values that name the coupling", "program": "dft", "known_error": "In our tests on 47 oxides of early transition metals, G₀W₀ from r²SCAN was nearly always too wide: by 0.3 eV on average against ten band gaps, and by 1.2 against 37 edges of absorption. With Ti, V or Cr that is probably partly because our basis is incomplete."}, "notes": ["For the gap with spin–orbit coupling, each band edge is moved as the coupling moves it in r²SCAN.", "Excitons absorb light below this gap: by some tens of meV in a covalent semiconductor, by up to several tenths of an eV in an oxide, and by 1 to 4 eV where molecular ions or separate groups, such as NO₂⁻ or VO₄³⁻, hold them.", "The DFT code gives the quasiparticle levels, and our own scripts extrapolate them in plane waves and k-points and interpolate them onto a denser mesh of k-points.", "Coordinates of k are in the reciprocal axes of the conventional cell."], "caution": "Some of these results are doubtful; see the notes after them.", "values": {"band_gap_eV": 6.52, "gap_type": "indirect, but nearly direct", "valence_top_at": "zone-boundary point k = (0, 0, 1.5)", "conduction_bottom_at": "Γ", "least_direct_gap_eV": 6.56, "least_direct_gap_at": "Γ", "numerical_error_eV": 0.09, "quasiparticle_weight_at_valence_top": 0.78, "quasiparticle_weight_at_conduction_bottom": 0.84, "gap_between_the_same_states_in_r²SCAN_eV": 4.97, "gap_between_the_same_states_with_bare_exchange_eV": 14.6, "band_gap_with_spin_orbit_eV": 6.52, "least_direct_gap_with_spin_orbit_eV": 6.56}, "structure": {"cell": {"a": 6.327, "c": 26.355}, "sites": [["Ca", "6c", 0, 0, 0.3333], ["Hf", "3a", 0, 0, 0], ["Hf", "18f", 0.0016, 0.3725, 0.8859], ["O", "6c", 0, 0, 0.238], ["O", "6c", 0, 0, 0.4263], ["O", "18f", 0.0076, 0.2882, 0.9596], ["O", "18f", 0.0135, 0.2876, 0.1361]], "relaxed_in": "r²SCAN", "starting_structure": "a calculated one from the Materials Project"}, "ground_state": {"method": "r²SCAN", "program": "dft", "energy_above_hull_meV_per_atom": 3, "band_gap_eV": 4.91, "band_gap_with_spin_orbit_eV": 4.9, "magnetic_order": "none"}, "notes_on_the_results": {"notes": ["Other k-points, in another valley or along a flat band, lie so near an edge in energy that whether the gap is direct is too close to tell. Taken at face value, the valence band is 0.04 eV lower at Γ than at the zone-boundary point k = (0, 0, 1.5).", "In r²SCAN the conduction-band bottom lies elsewhere, at a point near k = (0.57, −0.37, 1.07). G₀W₀ puts the band there 0.10 eV above its own bottom.", "On 25 k-points, with the screening and the empty bands cut off at 100 eV, G₀W₀'s gap is an unconverged 6.06 eV. Extrapolating the mesh, from 8 and 25 points, changes that by 0.00 eV. Extrapolating the basis, by runs with harder PAW files and cutoffs of up to 260 eV on a coarser mesh, and by a remainder that is fitted to higher cutoffs in small cells, changes it by +0.46 eV. The numerical error is about ±0.09 eV, mostly from the basis.", "Spin–orbit coupling changes r²SCAN's gap by under 0.02 eV."]}, "run_times": {"this_property": ["G₀W₀@r²SCAN quasiparticle energies with their ground state, 3 runs (25 atoms): from 23 s (4 k-points, 841 bands, 100 eV screening cutoff) to 56 s (2×2×2 k-mesh, 841 bands, 100 eV screening cutoff) on 4 vCPUs (AMD EPYC), summing to 2.0 min.", "G₀W₀@r²SCAN quasiparticle energies with their ground state, 2 runs (25 atoms): 26 s (4 k-points, 1,615 bands, 165 eV screening cutoff) and 34 s (25 k-points, 841 bands, 100 eV screening cutoff) on 16 vCPUs (AMD EPYC).", "G₀W₀@r²SCAN quasiparticle energies with their ground state (25 atoms, 4 k-points, 3,049 bands, 260 eV screening cutoff): 67 s on 60 vCPUs (Intel Xeon).", "r²SCAN single point with band energies, 2 runs (25 atoms, 32 k-points): 12 s (bands at 2 k-points) and 13 s (bands at 4 k-points) on 4 vCPUs (AMD EPYC).", "r²SCAN+SOC single point with band energies (25 atoms, 32 k-points, with a search for the band edges over many further k-points): 25 s on 16 vCPUs (AMD EPYC).", "Together these used 99 vCPU-minutes."]}}